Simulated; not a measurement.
{"material": "amorphous SiO₂/largely crystalline HfO₂ with an oxide layer of Ac, at 10.9×10¹⁴ cations/cm²", "family": "thinner and thicker dipole layers between amorphous silica and largely crystalline hafnia", "design": {"dopant": "Ac", "codopant": null, "share": 50, "cations": 12}, "added_cations_1e14_per_cm2": {"Ac": 10.88}, "method": "Learned potentials made this structure. NEP89 quenched the two films, and PET-MAD relaxed them, and then, with every mass set to 25 u, melted the middle of the stack at 5000 K, held it at 3200 K for 4.5 ps, cooled it to 1400 K in 9 ps and then to 100 K, and relaxed it. r²SCAN at 500 eV (PAW, Γ point, dipole correction) then relaxed it for up to 12 steps, towards 0.12 eV/Å. Atoms tagged 0 stayed where the potentials put them, and those tagged 2 moved as one body. The undoped stacks' and crystalline oxides' values were calculated beforehand in the DFT code, with the same PAW files. A threshold shift is the vacuum step of a blank, which is the same stack with a layer of HfO₂, less this stack's. The blank's layer has as many cations as this one. What HSE06 adds to the blank is taken from a blank with eight. No cell was tested for whether bonds still join the silica to the hafnia.", "check_against_measurements": "At this dose the method failed its check. With La, Al and Y, mean shifts from the blank were 0.37 V off, where predicting no shift gives 0.29, though the three came out in the measured order. From the stack with no layer, which wasn't the check's zero, they were 0.20 V off. The measured values were interpolated or scaled from other doses, and the other elements and quantities are unchecked at this one. No measured shift was compared for Ac.", "limits": "There is no silicon channel, gate metal or fixed charge, and the layer was put at the interface by hand. The potentials have no explicit long-range electrostatics. PET-MAD's energies favour large dipoles more than r²SCAN's do, so it probably exaggerates differences between layers. The slab's free faces can set its gap. The melt's height is fixed by an assumed volume for each oxide, which the added thickness mostly repeats.", "note": "This is one small glass. Its step scatters from glass to glass by 0.6 to 1.2 V, depending on the layer, so only the mean of many is a prediction. A state's shares are as the DFT code divides it among the atoms, and another division would give other shares.", "zero_of_the_shifts": "The blank only adds HfO₂ to HfO₂, which should shift nothing, yet its vacuum step lies 0.41 ± 0.05 V from that of the stack with no layer, for an unknown cause. So the zero of these shifts is unsure by about that much, and those from the blank were mostly more negative than the measured ones.", "threshold_shift_of_all_cells_V": {"mean": -0.761, "standard_error": 0.081, "cells": 127, "mean_from_the_stack_with_no_layer": -0.349}, "r2SCAN": {"vacuum_step_hafnia_less_silica_eV": -1.179, "slab_gap_eV": 3.604, "highest_filled_state_shares": {"Si": 0.02, "O": 0.93, "Hf": 0.0, "Ac": 0.04}, "lowest_empty_state_shares": {"Si": 0.0, "O": 0.47, "Hf": 0.52, "Ac": 0.01}, "threshold_shift_V": -0.546, "largest_force_left_eV_per_angstrom": 0.108, "dopants": {"Ac": {"effective_coordination_number": 6.41, "oxygen_bond_angstrom": 2.57, "share_of_its_oxygens_on_Si": 0.4, "share_of_its_oxygens_on_Hf": 0.5}}, "Si_O_Si_bridges": 42, "oxygens_on_one_Si": 12, "O_O_bonds": 0}, "structure_from_the_learned_potentials": {"cell_angstrom": [10.5, 10.5, 32.0], "elements": "Si Si O O O O Si Si O Si Si Si O O Si O O O O O Si Si Si O Si Si O O Si Si O Si O O O O O Si Si O O O O O O O O O O O Si O Si O O O Si O O O Si O O O O O O O O Si Si O O O O O O O O Hf Hf O Hf Hf O O Hf O O Hf Hf O O O Hf O O O O O O O Hf O O Hf Hf Hf Hf O O Hf Hf O O O Hf Hf O O O O O O Hf O O Hf Hf O O O O Hf O O Hf O O O Hf O Hf O Ac Ac Ac O O Ac Ac O Ac O O O Ac O O O O Ac O O Ac Ac O O Ac O O O Ac O", "tags": "010100010111011111010101011000001110111100011011101101011010000110011010122222112222222112211212121211111112222112212221112122121212211111221111111111111111111111111111111111", "positions_angstrom": [[0.085, 1.847, 6.471], [1.178, 8.288, 9.533], [5.733, 1.923, 9.134], [9.773, 2.337, 14.415], [9.48, 2.924, 5.84], [9.494, 8.159, 6.411], [8.336, 3.964, 6.467], [0.71, 1.83, 13.718], [6.788, 7.422, 6.181], [4.5, 3.325, 11.637], [6.749, 1.741, 10.355], [4.397, 0.643, 13.102], [6.843, 3.628, 5.892], [1.205, 6.457, 14.31], [3.513, 8.857, 11.264], [4.254, 4.703, 12.386], [6.608, 8.705, 12.842], [3.441, 7.923, 12.59], [8.656, 5.58, 6.362], [9.664, 9.086, 15.005], [0.212, 9.227, 6.762], [0.048, 3.911, 11.544], [4.4, 2.756, 8.739], [9.985, 2.236, 17.039], [8.275, 7.118, 6.843], [8.768, 7.41, 9.929], [1.979, 9.124, 10.675], [4.267, 8.167, 5.4], [3.259, 9.254, 6.15], [3.869, 7.798, 8.518], [1.657, 8.867, 6.039], [5.261, 3.991, 6.153], [5.649, 9.275, 19.217], [8.287, 6.121, 10.808], [0.272, 8.252, 12.716], [4.216, 2.88, 5.528], [4.155, 10.282, 11.72], [10.038, 9.517, 13.487], [8.356, 5.455, 12.262], [3.798, 3.261, 10.157], [1.594, 2.156, 5.922], [10.28, 0.24, 6.275], [2.362, 7.375, 8.946], [4.448, 8.175, 10.037], [1.822, 2.202, 14.76], [8.092, 7.309, 8.463], [8.306, 1.908, 9.9], [3.938, 2.188, 12.671], [6.14, 2.872, 11.428], [3.715, 9.208, 7.72], [9.912, 3.275, 15.806], [8.188, 8.72, 10.644], [5.203, 6.975, 6.079], [6.979, 5.135, 12.928], [8.313, 3.641, 8.047], [0.843, 2.736, 12.331], [7.482, 9.568, 11.819], [0.012, 2.103, 8.073], [10.392, 7.403, 10.028], [4.516, 6.73, 7.519], [3.172, 1.799, 6.199], [5.078, 5.465, 5.453], [3.427, 1.845, 7.81], [0.696, 5.407, 11.915], [10.262, 3.643, 9.99], [3.462, 0.288, 5.643], [4.916, 3.97, 7.765], [9.232, 6.342, 13.332], [6.766, 0.313, 11.083], [9.313, 2.744, 8.941], [0.325, 6.625, 12.994], [0.502, 9.185, 8.381], [0.624, 0.229, 13.436], [4.27, 4.255, 24.788], [1.794, 2.499, 26.545], [4.603, 6.004, 26.599], [9.852, 2.497, 26.6], [1.794, 6.002, 26.546], [8.097, 9.429, 23.012], [1.696, 7.303, 18.916], [3.16, 9.501, 25.072], [7.043, 9.503, 26.544], [5.748, 7.75, 26.174], [0.496, 4.247, 26.175], [4.27, 0.752, 24.788], [1.742, 7.752, 24.587], [0.495, 7.748, 26.174], [8.264, 3.844, 20.751], [10.213, 1.986, 19.601], [0.498, 0.748, 26.175], [8.411, 9.5, 25.072], [1.67, 5.974, 20.751], [3.083, 5.746, 22.89], [9.522, 0.749, 24.787], [5.404, 3.631, 16.913], [6.993, 7.748, 24.587], [5.788, 2.275, 22.314], [1.794, 9.5, 26.545], [0.053, 0.171, 21.967], [7.044, 6.003, 26.547], [5.453, 2.444, 18.86], [3.436, 3.694, 16.97], [7.055, 4.043, 22.351], [3.094, 3.726, 20.445], [0.428, 3.561, 21.992], [0.625, 8.788, 22.07], [1.144, 5.274, 22.623], [3.159, 6.004, 25.072], [5.745, 0.75, 26.175], [4.602, 9.5, 26.599], [7.04, 2.5, 26.544], [4.054, 9.252, 20.884], [7.568, 9.375, 19.373], [9.853, 5.998, 26.597], [1.743, 4.251, 24.589], [7.619, 5.978, 22.706], [8.409, 2.498, 25.073], [8.41, 5.999, 25.072], [4.6, 2.504, 26.6], [7.044, 7.417, 15.598], [3.478, 6.273, 18.965], [0.34, 8.406, 20.122], [9.52, 4.246, 24.788], [7.875, 0.668, 20.64], [3.16, 2.503, 25.072], [6.992, 0.75, 24.588], [0.2, 5.909, 18.416], [5.745, 4.252, 26.176], [9.857, 1.968, 21.523], [6.99, 4.252, 24.589], [4.969, 7.359, 21.362], [1.743, 0.753, 24.587], [9.521, 7.75, 24.785], [6.702, 7.872, 22.51], [8.308, 2.357, 22.918], [2.947, 8.959, 19.209], [7.01, 0.603, 22.502], [10.401, 6.818, 22.452], [4.271, 7.752, 24.786], [9.852, 9.498, 26.599], [4.649, 2.583, 20.654], [7.815, 8.052, 20.891], [3.778, 5.699, 20.941], [2.555, 9.02, 22.188], [0.222, 10.43, 18.031], [7.041, 9.801, 15.303], [5.381, 6.711, 13.537], [5.474, 4.548, 21.192], [9.054, 3.977, 12.221], [5.462, 7.097, 17.468], [1.535, 3.539, 18.403], [0.596, 4.356, 15.991], [9.138, 6.197, 20.272], [1.163, 8.234, 17.181], [3.98, 0.73, 20.487], [8.705, 10.149, 12.782], [4.226, 0.436, 17.825], [8.202, 7.77, 18.288], [6.55, 4.896, 17.873], [6.358, 1.94, 16.392], [5.935, 0.812, 13.643], [9.362, 6.65, 16.24], [5.609, 9.688, 22.253], [3.551, 0.025, 14.293], [2.802, 4.365, 14.642], [2.537, 8.549, 14.98], [2.055, 1.22, 17.939], [8.194, 0.081, 17.877], [7.102, 2.938, 13.992], [4.953, 9.224, 16.374], [3.903, 6.684, 15.492], [8.519, 4.103, 15.833], [7.976, 2.488, 18.532], [5.376, 4.258, 15.037]]}, "structure_after_r2SCAN": {"cell_angstrom": [10.5, 10.5, 32.0], "elements": "Si Si O O O O Si Si O Si Si Si O O Si O O O O O Si Si Si O Si Si O O Si Si O Si O O O O O Si Si O O O O O O O O O O O Si O Si O O O Si O O O Si O O O O O O O O Si Si O O O O O O O O Hf Hf O Hf Hf O O Hf O O Hf Hf O O O Hf O O O O O O O Hf O O Hf Hf Hf Hf O O Hf Hf O O O Hf Hf O O O O O O Hf O O Hf Hf O O O O Hf O O Hf O O O Hf O Hf O Ac Ac Ac O O Ac Ac O Ac O O O Ac O O O O Ac O O Ac Ac O O Ac O O O Ac O", "tags": "010100010111011111010101011000001110111100011011101101011010000110011010122222112222222112211212121211111112222112212221112122121212211111221111111111111111111111111111111111", "positions_angstrom": [[0.085, 1.847, 6.471], [1.161, 8.264, 9.531], [5.733, 1.923, 9.134], [9.656, 2.226, 14.312], [9.48, 2.924, 5.84], [9.494, 8.159, 6.411], [8.336, 3.964, 6.467], [0.614, 1.744, 13.635], [6.788, 7.422, 6.181], [4.432, 3.26, 11.634], [6.735, 1.706, 10.357], [4.307, 0.563, 13.091], [6.843, 3.628, 5.892], [0.998, 6.375, 14.33], [3.469, 8.815, 11.261], [4.136, 4.632, 12.364], [6.496, 8.585, 12.716], [3.353, 7.87, 12.562], [8.656, 5.58, 6.362], [9.642, 9.05, 14.998], [0.212, 9.227, 6.762], [-0.009, 3.87, 11.518], [4.4, 2.756, 8.739], [9.827, 2.014, 16.946], [8.275, 7.118, 6.843], [8.765, 7.361, 9.93], [1.94, 9.106, 10.669], [4.267, 8.167, 5.4], [3.259, 9.254, 6.15], [3.869, 7.798, 8.518], [1.657, 8.867, 6.039], [5.261, 3.991, 6.153], [5.369, 9.041, 19.209], [8.263, 6.046, 10.74], [0.145, 8.175, 12.672], [4.216, 2.88, 5.528], [4.099, 10.247, 11.678], [9.945, 9.453, 13.46], [8.244, 5.351, 12.188], [3.759, 3.227, 10.137], [1.594, 2.156, 5.922], [10.28, 0.24, 6.275], [2.362, 7.375, 8.946], [4.432, 8.166, 10.027], [1.71, 2.109, 14.685], [8.092, 7.309, 8.463], [8.294, 1.911, 9.894], [3.883, 2.119, 12.665], [6.072, 2.794, 11.431], [3.715, 9.208, 7.72], [9.773, 3.091, 15.745], [8.212, 8.679, 10.637], [5.203, 6.975, 6.079], [6.85, 5.012, 12.795], [8.313, 3.641, 8.047], [0.774, 2.665, 12.259], [7.408, 9.49, 11.781], [0.012, 2.103, 8.073], [10.39, 7.342, 9.973], [4.516, 6.73, 7.519], [3.172, 1.799, 6.199], [5.078, 5.465, 5.453], [3.427, 1.845, 7.81], [0.627, 5.354, 11.915], [10.256, 3.66, 9.947], [3.462, 0.288, 5.643], [4.916, 3.97, 7.765], [9.093, 6.25, 13.271], [6.75, 0.246, 11.002], [9.313, 2.744, 8.941], [0.188, 6.555, 12.977], [0.502, 9.185, 8.381], [0.532, 0.151, 13.312], [3.817, 3.964, 24.751], [1.341, 2.208, 26.509], [4.15, 5.714, 26.563], [9.399, 2.206, 26.563], [1.341, 5.711, 26.51], [7.704, 9.17, 23.004], [1.41, 7.04, 18.848], [2.707, 9.21, 25.036], [6.59, 9.212, 26.507], [5.295, 7.46, 26.137], [0.043, 3.956, 26.138], [3.817, 0.462, 24.752], [1.289, 7.461, 24.55], [0.042, 7.457, 26.137], [7.938, 3.503, 20.738], [9.954, 1.717, 19.549], [0.045, 0.457, 26.139], [7.958, 9.209, 25.036], [1.357, 5.764, 20.696], [2.705, 5.472, 22.87], [9.069, 0.458, 24.751], [5.21, 3.466, 16.895], [6.54, 7.457, 24.55], [5.428, 2.023, 22.283], [1.341, 9.209, 26.509], [-0.346, -0.068, 21.902], [6.591, 5.712, 26.51], [5.207, 2.242, 18.842], [3.259, 3.517, 16.951], [6.709, 3.768, 22.299], [2.769, 3.478, 20.462], [0.051, 3.33, 21.931], [0.239, 8.554, 21.942], [0.77, 5.061, 22.488], [2.706, 5.713, 25.036], [5.292, 0.46, 26.138], [4.149, 9.21, 26.563], [6.587, 2.209, 26.508], [3.71, 9.032, 20.824], [7.29, 9.155, 19.338], [9.4, 5.707, 26.561], [1.29, 3.96, 24.553], [7.237, 5.699, 22.708], [7.956, 2.207, 25.037], [7.957, 5.708, 25.036], [4.147, 2.213, 26.564], [6.941, 7.234, 15.516], [3.194, 6.001, 18.929], [0.007, 8.171, 20.013], [9.067, 3.956, 24.752], [7.553, 0.426, 20.632], [2.707, 2.212, 25.036], [6.539, 0.459, 24.552], [-0.11, 5.642, 18.378], [5.292, 3.961, 26.139], [9.469, 1.741, 21.432], [6.537, 3.961, 24.553], [4.616, 7.112, 21.33], [1.29, 0.462, 24.551], [9.068, 7.459, 24.749], [6.334, 7.605, 22.443], [7.933, 2.071, 22.921], [2.622, 8.7, 19.175], [6.631, 0.338, 22.442], [10.022, 6.596, 22.347], [3.818, 7.462, 24.749], [9.399, 9.207, 26.562], [4.348, 2.353, 20.593], [7.481, 7.825, 20.88], [3.454, 5.445, 20.889], [2.17, 8.798, 22.118], [0.009, 10.175, 17.96], [6.925, 9.648, 15.269], [5.305, 6.604, 13.546], [5.168, 4.32, 21.147], [8.983, 3.896, 12.152], [5.264, 6.9, 17.398], [1.292, 3.302, 18.334], [0.426, 4.198, 15.948], [8.724, 5.939, 20.109], [0.897, 7.92, 17.113], [3.701, 0.499, 20.454], [8.582, 10.064, 12.802], [4.052, 0.257, 17.728], [7.89, 7.536, 18.288], [6.388, 4.669, 17.914], [6.157, 1.786, 16.348], [5.855, 0.687, 13.589], [9.267, 6.443, 16.164], [5.234, 9.424, 22.256], [3.434, -0.046, 14.264], [2.662, 4.297, 14.609], [2.396, 8.452, 14.934], [1.854, 0.982, 17.882], [7.917, -0.157, 17.829], [6.97, 2.832, 13.986], [4.816, 9.035, 16.299], [3.702, 6.54, 15.455], [8.368, 3.903, 15.826], [7.766, 2.286, 18.4], [5.253, 4.171, 15.058]]}, "run_times": ["melt and quench of 2 cells with the learned potential PET-MAD, 64 runs (174 atoms): 2,699 to 5,147 s each on 4 vCPUs (AMD EPYC, Intel Xeon).", "r²SCAN relaxation, 128 runs (174 atoms): 419 to 4,135 s each on 16 vCPUs (AMD EPYC, Intel Xeon).", "a step, with no result as it stopped with an error, 8 runs: 7 to 9 s each on 16 vCPUs (AMD EPYC, Intel Xeon)."]}